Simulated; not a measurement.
{"formula": "Cs3Mn2I8", "space_group": "R-3m", "property": "Bader charges", "method": {"name": "r²SCAN+U+rVV10 (U = 1.7 eV on Mn), with Bader's analysis of the density", "program": "our DFT code", "known_error": "In our tests on over 100 crystals, our DFT code's and VASP's mean charges of an element differed by 0.01 e in the median, and by about 0.3 e at most, in perchlorates, where our DFT code's match a calculation with all the electrons."}, "notes": ["Sites are numbered by element in the order of the structure's list, and are given only where an element's atoms differ by 0.05 e or more.", "A Bader charge is not an oxidation state: in a salt it's usually smaller, and in an alloy it also counts how the atoms share the space.", "Our own script averages the atoms' charges, and gives any maximum of the density on a bond between two like atoms of a non-metal or metalloid to those atoms.", "Electrons between the atoms, as in an electride, count as an atom's unless the density has a maximum there.", "The values leave out spin–orbit coupling.", "The remaining notes are on the crystal's structure and ground state.", "r²SCAN+U+rVV10 can choose the wrong magnetic order, or give one to a crystal that really has none."], "caution": "The crystal's structure or ground state is in some doubt; see the notes after the results.", "values": {"mean_charges_e": {"Cs": 0.84, "Mn": 1.16, "I": -0.61}, "charges_of_unlike_sites_e": {"I1": -0.66, "I2": -0.59}, "mean_basin_volumes_Å3": {"Cs": 41.8, "Mn": 15.7, "I": 55.1}}, "structure": {"cell": {"a": 8.031, "c": 32.148}, "sites": [["Cs", "3a", 0, 0, 0], ["Cs", "6c", 0, 0, 0.2061], ["Mn", "6c", 0, 0, 0.4031], ["I", "6c", 0, 0, 0.3206], ["I", "18h", 0.1592, 0.8408, 0.1046]], "relaxed_in": "r²SCAN+U+rVV10 (U = 1.7 eV on Mn)", "starting_structure": "a calculated one from the Alexandria database"}, "ground_state": {"method": "r²SCAN+U+rVV10", "program": "our DFT code", "energy_above_hull_meV_per_atom": 76, "magnetic_order": "ferromagnetic", "kind_of_order_is_decided_in_this_method": false}, "notes_on_the_results": {"notes": ["The remaining notes are on the crystal's structure and ground state.", "The magnetic order is undecided, since the lowest states are too close to rank with confidence.", "The Mn ions lie on a symmetry axis and, by a rough count from the net moment, may have their d level partly filled. Uniform strains that split it led to no clearly lower state, but no run started from a Jahn–Teller distortion that alternates from ion to ion. So r²SCAN+U+rVV10 could have missed a gap that needs such a distortion, or an order of the orbitals or charges.", "The crystal comes out as a metal with its U, which suits insulators: a U favours moments, and an order of charges or orbitals that would open a gap can be missed.", "Spin–orbit coupling takes the ground state's density of states at the Fermi level from 0.54 to 0.41 per eV per atom."]}, "run_times": {"this_property": ["Our DFT code, r²SCAN+U+rVV10 single point with Bader charges (13 atoms, 196 k-points, spin-polarised): 2.0 min on 16 vCPUs (Intel Xeon)."]}}